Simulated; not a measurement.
{"formula": "CuGa5Te8", "space_group": "C2", "property": "refractive index and optical absorption", "method": {"name": "r²SCAN+rVV10 by independent particles, moved to HSE06's gap, without excitons, local fields, phonons or spin–orbit coupling", "program": "dft", "known_error": "In our tests on 54 crystals with direct gaps over 1.2 eV, it missed the refractive index measured below the gap by 3% on average, while Abbe numbers were about a quarter too high, and absorption near the edge was often only half the measured."}, "notes": ["The onsets share the error of HSE06's gap. In our tests on 80 compounds of Cu or Ag, HSE06 missed the measured gap by 0.35 eV on average, and was usually too narrow.", "The remaining notes are on the crystal's structure and ground state.", "The ground state's two gaps alone don't show whether spin–orbit coupling has inverted the bands.", "r²SCAN+rVV10 puts Cu's and Ag's filled d levels too high, so such a compound's gap is typically 0.6 to 1.1 eV too narrow, and can close.", "With spin–orbit coupling a gap in r²SCAN+rVV10 is usually too narrow, unless the bands are inverted, so it needn't be nearer the real one than the gap without."], "caution": "Some of these results are doubtful; see the notes after them.", "values": {"refractive_index_at_long_wavelengths": 3.16, "electronic_permittivity": 9.99, "refractive_index_at_589_nm": 3.97, "refractive_index_at_589_nm_by_polarisation": {"at 24° from c": 3.89, "along b": 3.96, "at 24° from a": 4.06}, "birefringence_at_long_wavelengths": 0.042, "birefringence_at_589_nm": 0.166, "abbe_number": null, "onset_of_direct_absorption_at_1_per_μm_eV": 1.54, "onset_above_band_gap_eV": 0.71, "onset_of_direct_absorption_at_10_per_μm_eV": 2.11, "direct_absorption_at_589_nm_per_μm": 9.5, "efficiency_of_an_ideal_solar_cell_0.5_μm_thick_by_direct_absorption_percent": 17.4}, "structure": {"cell": {"a": 8.399, "b": 11.806, "c": 8.395, "beta": 89.92}, "sites": [["Cu", "2a", 0, 0, 0], ["Ga", "2a", 0, 0.4889, 0], ["Ga", "2b", 0, 0.0103, 0.5], ["Ga", "2b", 0, 0.4992, 0.5], ["Ga", "4c", 0.2368, 0.2496, 0.7531], ["Te", "4c", 0.0123, 0.6337, 0.7523], ["Te", "4c", 0.0224, 0.1303, 0.2427], ["Te", "4c", 0.2417, 0.8684, 0.9858], ["Te", "4c", 0.2468, 0.8667, 0.5192]], "relaxed_in": "r²SCAN+rVV10", "starting_structure": "a guess, made by putting other elements into another crystal's structure, and relaxing or resizing it with learned potentials"}, "ground_state": {"method": "r²SCAN+rVV10", "program": "dft", "energy_above_hull_meV_per_atom": 0, "magnetic_order": "none"}, "notes_on_the_results": {"notes": ["Every transition is moved up by 0.44 eV, which makes the least direct gap 0.83 eV, as in HSE06. That is also its band gap.", "The transition across r²SCAN+rVV10's least direct gap, at Γ, is weak: its Kane energy 2|p|²/m is 0.27 eV, as a mean over polarisations. The first transition at that point whose mean Kane energy is 1 eV or more lies 0.98 eV higher.", "Direct absorption that is under 1 per μm, but can still matter in a thick piece, begins at the least direct gap of 0.83 eV.", "Some polarisation reaches 1 per μm at 1.46 eV, and at 1.72 eV all of them do, a spread of 0.27 eV. The first polarisation lies nearly perpendicular to the bc plane and the last along c, 83° apart.", "Up to 8 eV, the mean ε₂, smoothed by 0.1 eV, has a peak of 14 at 5.0 eV.", "Light of 589 nm lies above the direct gap, so the index there is the real part of a complex one, which we haven't tested and which can change fast with the wavelength. The mean index doesn't rise from 656 nm to 486, where it is 3.77 and 3.64, so it has no Abbe number.", "Sunlight (AM1.5G) offers 52.9 mA/cm² above the band gap of 0.83 eV, of which a film 500 nm thick on a mirror, with no reflection at its front, absorbs 35.5. With only the radiative loss of a perfect absorber with that gap, a film's efficiency would be 17.4%. That is as uncertain as the absorption near the edge.", "The shift exceeds the gap that it corrects, so the strength of the absorption near the edge is uncertain. If p, d or f levels of Te form a band edge, spin–orbit coupling mixes them, which can brighten a weak or forbidden transition, though not one that parity forbids, and can shrink the spread between polarisations.", "Spin–orbit coupling, which is left out, narrows the least direct gap by 0.21 eV, and may move the onsets by as much. The absorption at 589 nm could then be much stronger.", "The remaining notes are on the crystal's structure and ground state.", "An estimate puts this formula's other structure higher. It rests on a stored DFT result in the DFT code's r²SCAN, shifted by a fit to the scale of the DFT code's r²SCAN+rVV10. Only the shift depends on a structure that a learned potential relaxed."]}, "run_times": {"this_property": ["HSE06 single point with band energies (14 atoms, 45 k-points, bands at 3 k-points): 46 s on 32 vCPUs (AMD EPYC).", "HSE06 single point (14 atoms, 45 k-points): 31 s on 32 vCPUs (AMD EPYC).", "r²SCAN+rVV10 single point with independent-particle optics (14 atoms, 72 k-points, 36-point k-mesh for the optics, 180 bands, k·p interpolation between the k-points): 38 s on 16 vCPUs (AMD EPYC).", "r²SCAN+rVV10 single point with independent-particle optics (14 atoms, 72 k-points, 1 k-point for the optics, 19 empty bands): 33 s on 16 vCPUs (AMD EPYC).", "Together these used 60 vCPU-minutes."]}}